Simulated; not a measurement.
{"formula": "K2TeS4", "space_group": "C2/m", "property": "refractive index and optical absorption", "method": {"name": "r²SCAN+rVV10 by independent particles, moved to HSE06's gap, without excitons, local fields, phonons or spin–orbit coupling", "program": "dft", "known_error": "In our tests on 54 crystals with direct gaps over 1.2 eV, it missed the refractive index measured below the gap by 3% on average, while Abbe numbers were about a quarter too high, and absorption near the edge was often only half the measured."}, "notes": ["If p, d or f levels of Te form a band edge, spin–orbit coupling mixes them, which can brighten a weak or forbidden transition, though not one that parity forbids, and can shrink the spread between polarisations.", "The onsets share the error of HSE06's gap. In our tests on 150 semiconductors to which it gave 1 to 4 eV, HSE06 missed the measured gap by 0.3 eV on average, and was up to about 1 eV too narrow in ionic ones.", "Coordinates of k are in the reciprocal axes of the conventional cell.", "The remaining notes are on the crystal's structure and ground state.", "The gap in r²SCAN+rVV10 is typically 20 to 30% too narrow, by our tests."], "structure": {"cell": {"a": 10.257, "b": 7.982, "c": 4.937, "beta": 113.99}, "sites": [["K", "4i", 0.3236, 0, 0.6867], ["Te", "2a", 0, 0, 0], ["S", "8j", 0.0788, 0.243, 0.7153]], "relaxed_in": "r²SCAN+rVV10", "starting_structure": "a calculated one, made by putting other elements into a structure from the Materials Project or the Crystallography Open Database and relaxing it with the learned potential PET-OMat"}, "values": {"refractive_index_at_long_wavelengths": 2.54, "electronic_permittivity": 6.44, "refractive_index_at_589_nm": 2.93, "refractive_index_at_589_nm_by_polarisation": {"nearly perpendicular to the bc plane": 2.32, "along b": 3.1, "at 6° from c": 3.27}, "birefringence_at_long_wavelengths": 0.631, "birefringence_at_589_nm": 0.951, "abbe_number": null, "onset_of_direct_absorption_at_1_per_μm_eV": 2.45, "onset_above_band_gap_eV": 0.04, "onset_of_direct_absorption_at_10_per_μm_eV": 2.69, "direct_absorption_at_589_nm_per_μm": 0, "efficiency_of_an_ideal_solar_cell_0.5_μm_thick_by_direct_absorption_percent": 13.0}, "ground_state": {"method": "r²SCAN+rVV10", "program": "dft", "energy_above_hull_meV_per_atom": 12, "magnetic_order": "none"}, "notes_on_the_results": {"notes": ["Every transition is moved up by 0.58 eV, which makes the least direct gap 2.45 eV, as in HSE06. The band gap in HSE06 is 2.41 eV, and without phonons nothing is absorbed between the two.", "The transition across r²SCAN+rVV10's least direct gap, at a point near k = (0.75, 0.39, −0.35), is weak: its Kane energy 2|p|²/m is 0.60 eV, as a mean over polarisations. The first transition at that point whose mean Kane energy is 1 eV or more lies 0.64 eV higher.", "Some polarisation reaches 1 per μm at 2.45 eV, and at 2.66 eV all of them do, a spread of 0.21 eV. The first polarisation lies along b and the last nearly perpendicular to the ab plane, 90° apart.", "Up to 9 eV, the mean ε₂, smoothed by 0.1 eV, has peaks of 12 at 3.2 eV and 6.1 at 7.0 eV.", "The mean index rises by 0.6437 from 656 to 486 nm, for an Abbe number of 3.0, which doesn't count, since the crystal absorbs at or near those wavelengths.", "Sunlight (AM1.5G) offers 7.3 mA/cm² above the band gap of 2.41 eV, of which a film 500 nm thick on a mirror, with no reflection at its front, absorbs 6.7. With only the radiative loss of a perfect absorber with that gap, a film's efficiency would be 13.0%.", "Spin–orbit coupling, which is left out, narrows the band gap by 0.06 eV, but hardly changes the least direct one."]}, "run_times": {"this_property": ["HSE06 single point with band energies (7 atoms, 75 k-points, bands at 8 k-points): 11 s on 16 vCPUs (AMD EPYC).", "r²SCAN+rVV10 single point with independent-particle optics (7 atoms, 96 k-points, 48-point k-mesh for the optics, 63 bands, k·p interpolation between the k-points): 35 s on 4 vCPUs (Intel Xeon).", "r²SCAN+rVV10 single point with independent-particle optics (7 atoms, 96 k-points, 1 k-point for the optics, 14 empty bands): 21 s on 4 vCPUs (Intel Xeon).", "Together these used 6.7 vCPU-minutes."]}}